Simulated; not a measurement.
{"material": "amorphous SiO₂/largely crystalline HfO₂ with an oxide layer of 50% Dy and 50% Ga", "family": "dipole layers between amorphous silica and largely crystalline hafnia", "design": {"dopant": "Ga", "codopant": "Dy", "share": 50}, "added_cations_1e14_per_cm2": {"Dy": 3.63, "Ga": 3.63}, "method": "Learned potentials made this structure. NEP89 quenched the two films, and PET-MAD relaxed them, and then, with every mass set to 25 u, melted the middle of the stack at 5000 K, held it at 3200 K for 4.5 ps, cooled it to 1400 K in 9 ps and then to 100 K, and relaxed it. r²SCAN in our DFT code at 500 eV (PAW, Γ point, dipole correction) then relaxed it for up to 12 steps, towards 0.12 eV/Å. Atoms tagged 0 stayed where the potentials put them, and those tagged 2 moved as one body. The undoped stacks' and crystalline oxides' values were calculated beforehand in our DFT code, with the same PAW files. A threshold shift is the vacuum step of a blank, which is the same stack with a layer of HfO₂, less this stack's. The learned potential is poor for open 4f shells, so it melted Y in place of Dy, and only the DFT relaxation tells the two apart. There Dy is trivalent, with its 4f electrons held in the core, so their levels are left out of the gap.", "check_against_measurements": {"summary": "This method missed its check against measured shifts twice. At first, against the stack with no layer, only three of La, Al, Y, Mg and Sc had the right sign, where four were asked. The blank was brought in after that, and Ti, Ta, Sr and three lanthanides were tried, the last with Y standing in for them in the melt. Differences between layers were then 0.32 V off (root mean square), where 0.25 was allowed and predicting no change gives 0.44. Against the blank, ten of the 11 shifts were too negative, and two of the three measured as positive weren't reproduced. The most negative shift was about twice the largest reported for it, and for the four new elements with negative measured shifts, differences were no better than predicting none. So the check supports a large change's direction, and not its size. Most measured doses are unknown, and two values are inferred from abstracts. The other elements, and the gap, thickness and energy, are unchecked.", "properties": {"threshold shift": {"bar": "missed, with differences between layers 0.32 V off, where 0.25 was allowed and predicting no change gives 0.44, and two of three measured positive shifts not reproduced", "least_change_taken_as_resolved": "0.75 V"}}}, "limits": "There is no silicon channel, gate metal or fixed charge, and the layer was put at the interface by hand. The potentials have no explicit long-range electrostatics. PET-MAD's energies favour large dipoles more than r²SCAN's do, so it probably exaggerates differences between layers. The slab's free faces can set its gap. The melt's height is fixed by an assumed volume for each oxide, which the added thickness mostly repeats.", "caution": "Some of these results are doubtful; see the notes after them.", "zero_of_the_shifts": "The blank only adds HfO₂ to HfO₂, which should shift nothing, yet its vacuum step lies 0.26 ± 0.05 V from that of the stack with no layer, for an unknown cause. So the zero of these shifts is unsure by about that much, and those from the blank were mostly more negative than the measured ones. This layer's mean shift is negative from the blank and positive from the stack with no layer, so the calculation doesn't show which way it moves a threshold.", "cells": 127, "threshold_shift_V": {"mean": -0.204, "standard_error": 0.069}, "added_thickness_angstrom": {"mean": 2.28, "standard_error": 0.023}, "slab_gap_r2SCAN_plus_HSE06_opening_eV": {"mean": 5.03, "standard_error": 0.038}, "energy_per_cation_from_crystalline_oxide_eV": {"mean": 0.061, "standard_error": 0.03}, "single_cells_shifts_V": [-0.15, 0.57, 0.44, 0.56, -0.83, 1.05, 0.06, 0.99, -1.29, -0.85, -0.1, -0.21, -0.75, 0.48, -0.31, -0.09, -0.35, -1.74, 0.29, 2.16, -1.78, -0.29, 0.84, 0.34, -0.51, 0.46, -2.22, -0.93, 0.82, 0.43, -0.55, -0.84, 0.83, -0.32, -1.1, -0.57, -1.07, -0.23, -0.39, 0.14, 0.01, 0.11, -0.04, -0.49, 0.3, 0.84, 0.27, 0.11, -0.89, -0.27, 0.59, 0.71, -0.01, 1.36, 0.62, -1.08, -0.22, -0.74, 0.16, -0.48, 0.25, -0.59, -1.19, -1.73, -0.01, 0.39, -0.41, 0.45, -0.41, 1.06, 0.5, 0.9, 0.35, 0.74, -0.7, -1.25, -0.15, -0.91, -1.15, 0.37, 0.34, 0.19, -1.46, 0.29, -2.21, 0.12, -0.19, -0.42, -1.02, -0.85, -0.32, 1.07, 1.27, -0.12, 0.48, -0.43, 0.36, -0.95, -1.24, -0.22, -0.88, -0.06, -0.46, -0.72, -1.92, 0.05, -1.08, -0.26, 0.33, -1.28, -1.06, -1.56, -0.95, 0.84, -0.58, 0.57, -0.24, -0.93, -0.3, 0.53, -0.43, 0.26, -0.28, -0.39, -0.11, 0.1, -0.15], "report": "Means over 127 cells, each ± its standard error. Learned potentials melted, quenched and relaxed them, and r²SCAN relaxed their middles further.\nLeft out: 1 because the gap was under 0.2 eV.\nThreshold shift from the blank: −0.20 ± 0.07 V. Single cells scatter by 0.78 V, with quartiles of −0.75, −0.21 and +0.35 V.\nThat is a dipole of −0.07 ± 0.03 D for each added cation, counted positive where the hafnia's side is positive.\nFrom the stack with no layer, the shift would be +0.06 ± 0.07 V. The check against measurements didn't settle which zero is better. The two zeros give opposite signs here.\nFormal ionic charges on the same atoms, with no electronic screening, would give −0.41 ± 0.30 V from the blank.\nIn 4 of the cells, HSE06 at fixed atoms moves the shift by +0.02 ± 0.02 V. That isn't included.\nMeasured with Dy alone, in other stacks: about −0.25 V from a 1 nm cap, of which an unknown share reached the interface (Van Elshocht et al., Journal of Vacuum Science and Technology B 27, 209, 2009).\nNo measured shift was compared for Ga.\nDy: effective coordination number 5.3, with Dy–O bonds of 2.27 Å. Of its oxygens, 41% also bind Si and 60% Hf. Its depths have a standard deviation of 1.8 Å.\nGa: effective coordination number 4.1, with Ga–O bonds of 1.86 Å. Of its oxygens, 37% also bind Si and 56% Hf. Its depths have a standard deviation of 1.9 Å.\nAgainst the stack with no layer, Si–O–Si bridges change by −1.9 ± 0.2 a cell, and oxygens on just one Si by +4.0 ± 0.4. Against the blank, whose HfO₂ itself opens about two bridges, they change by +0.1 ± 0.2 and −0.1 ± 0.4.\nThickness added to the stack with no layer: +2.28 ± 0.02 Å. The melt was held 2.37 Å taller, by an assumed 32.6 Å³ for each added cation with its oxygen, so this thickness mostly repeats an input.\nGap of the whole slab: 5.03 ± 0.04 eV, against 5.09 in the blank. It is r²SCAN's mean of 3.96 eV, plus the 1.07 eV that HSE06 adds in 4 of the cells.\nIn r²SCAN the highest filled state lies 95% on O, with 26% in the two unmelted outer layers. In r²SCAN the lowest empty state lies 49% on O, 35% on Hf, 8% on Ga, with 46% in the two unmelted outer layers. A state's shares are as our DFT code divides it among the atoms, and another division would give other shares.\nEnergy to take in a cation from Dy₂O₃ (space group 206, relaxed in r²SCAN in VASP) and Ga₂O₃ (space group 12, relaxed in r²SCAN in VASP): +0.06 ± 0.03 eV. It includes what the fast quench leaves in the glass.\nThe learned potential is poor for open 4f shells, so it melted Y in place of Dy, and only the DFT relaxation tells the two apart. There Dy is trivalent, with its 4f electrons held in the core, so their levels are left out of the gap.\nr²SCAN's root mean square force on the melted atoms was 0.17 eV/Å before it relaxed them. The largest force left in a cell has a median of 0.10 eV/Å, and is at most 8.18.", "notes_on_the_results": {"known_limit": "Where our DFT code holds a lanthanide's 4f shell in the core, it uses pslibrary's PAW files with an added f projector. That projector was set by agreement with VASP, so a repeat in VASP isn't wholly independent. "}, "run_times": ["melt and quench of 2 cells with the learned potential PET-MAD, 64 runs (164 atoms): 2,379 to 7,115 s each on 4 vCPUs (AMD EPYC, Intel Xeon).", "r²SCAN relaxation in our DFT code, 128 runs (164 atoms): 133 to 1,207 s each on 16 vCPUs (AMD EPYC, Intel Xeon).", "HSE06 single point in our DFT code, 4 runs (164 atoms): 446 to 975 s each on 16 vCPUs (AMD EPYC, Intel Xeon)."]}